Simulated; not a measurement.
{"formula": "Cs2ThPu3O12", "space_group": "C2/m", "property": "band gap", "method": {"name": "HSE06, without phonons or spin–orbit coupling", "program": "dft", "known_error": "We have no test on such magnets, and in our tests on four magnetic dioxides of actinides HSE06 missed the measured gap by 0.3 eV on average."}, "notes": ["The least direct gap is taken within one spin.", "Spin–orbit coupling, which is left out, splits a partly filled f shell, and may change this gap markedly.", "Coordinates of k are in the reciprocal axes of the conventional cell.", "The remaining notes are on the crystal's structure and ground state.", "A partly filled 5f shell has several states in r²SCAN, and a calculation can end in one that is up to 0.1 eV per atom above the lowest, with another gap and another ranking of the magnetic orders. An order of the 5f electrons can distort a crystal far more here than it really does: in our tests it strained a cubic one by 3.5%.", "r²SCAN puts the filled 5f levels of plutonium too high and the empty ones too low, so the real gap may be much wider than r²SCAN's, as it was by 1.5 to 2 eV in our tests of three dioxides.", "r²SCAN can choose the wrong magnetic order, or give one to a crystal that really has none."], "caution": "The crystal's structure or ground state is in some doubt; see the notes after the results.", "structure": {"cell": {"a": 12.497, "b": 7.875, "c": 7.95, "beta": 123.74}, "sites": [["Cs", "4i", 0.3708, 0, 0.6139], ["Th", "2a", 0, 0, 0], ["Pu", "2c", 0, 0, 0.5], ["Pu", "4e", 0.25, 0.25, 0], ["O", "4i", 0.0777, 0, 0.3213], ["O", "4i", 0.2186, 0, 0.0831], ["O", "8j", 0.1018, 0.2914, 0.9895], ["O", "8j", 0.1306, 0.1814, 0.6782]], "relaxed_in": "r²SCAN", "starting_structure": "a calculated one from the Alexandria database"}, "values": {"band_gap_eV": 2.18, "gap_type": "indirect", "valence_top_at": "Γ", "conduction_bottom_at": "zone-boundary point k = (1, 0, −0.5)", "least_direct_gap_eV": 2.22, "least_direct_gap_at": "Γ", "band_gap_with_spin_orbit_eV": null}, "ground_state": {"method": "r²SCAN", "program": "dft", "energy_above_hull_meV_per_atom": 60, "band_gap_eV": 0.6, "band_gap_with_spin_orbit_eV": 0.52, "magnetic_order": "ferromagnetic", "kind_of_order_is_decided_in_this_method": false}, "notes_on_the_results": {"notes": ["Both edges belong to the majority spin.", "HSE06 with spin–orbit coupling isn't set up here for magnets. The change that the coupling makes in r²SCAN would leave a gap of 2.11 eV, but what it does to this partly filled shell there needn't hold in HSE06.", "The remaining notes are on the crystal's structure and ground state.", "The crystal's relaxation began in space group R-3m with 18 atoms in the primitive cell, and didn't keep that symmetry.", "The ground state's moments on plutonium are the spins alone, without the orbital moments that spin–orbit coupling brings. The real moments on plutonium, and their order, may be quite different, or they may vanish.", "The magnetic order is undecided, since an order that lay near or below parallel spins in rougher runs has no final run on this structure."]}, "run_times": {"this_property": ["HSE06 single point with band energies, 2 runs (18 atoms, 3×3×3 k-mesh, bands at 5 k-points, spin-polarised): 9.1 to 20 min each on 16 vCPUs (Intel Xeon).", "PBEsol+U single point, 2 runs (18 atoms, 2×2×2 k-mesh, spin-polarised): 25 to 38 s each on 4 vCPUs (Intel Xeon).", "PBEsol+U search for the lowest filling of the orbitals (18 atoms, 2×2×2 k-mesh, spin-polarised, light settings): 4.8 min on 4 vCPUs (Intel Xeon).", "Together these used 8.2 vCPU-hours."]}}